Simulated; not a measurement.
{"formula": "(ClO2)GeF5", "space_group": "C222_1", "property": "infrared spectrum", "method": {"name": "r²SCAN+rVV10, from the harmonic vibrations at Γ and the Born charges, with the response to a field in r²SCAN", "program": "dft", "known_error": "In our tests of r²SCAN on 200 measured infrared and Raman lines of 41 crystals, half of the frequencies were within 1.6% and nine in ten within 7%, soft ones worst, but no intensity was compared with a measurement."}, "notes": ["By symmetry, the optical modes are 25A, seen in Raman spectra alone; and 28B1 + 25B2 + 27B3, seen in both Raman and infrared spectra.", "Only a few kinds of bond are examined in naming a mode's motion, so it may also stretch others.", "The lines are at their harmonic, transverse frequencies, and a negative one is imaginary. Stability away from Γ wasn't calculated. Intensities are areas, averaged over directions and for a mole of the formula as it's written. A relative one has the largest as 100, and is null where symmetry forbids the line. Brackets give the direction of the field that is absorbed. Only the main shares of the kinetic energy are given.", "The remaining notes are on the crystal's structure and ground state.", "The gap of a halide in r²SCAN+rVV10 is typically 25 to 35% too narrow, by our tests."], "caution": "Some of these results are doubtful; see the notes after them.", "values": {"infrared_active_lines": 80, "strongest_line_cm-1": 714, "its_intensity_km_per_mol": 168, "total_intensity_km_per_mol": 2217, "highest_polar_longitudinal_frequency_cm-1": 1369, "lines": [{"frequency_cm-1": -16, "symmetry": "B1 (∥ c)", "relative_intensity": 24, "raman_active": true, "kinetic_energy": "Cl 76%"}, {"frequency_cm-1": 28, "symmetry": "B3 (∥ a)", "relative_intensity": 36, "raman_active": true, "kinetic_energy": "F 58%, Cl 34%"}, {"frequency_cm-1": 35, "symmetry": "B1 (∥ c)", "relative_intensity": 6, "raman_active": true, "kinetic_energy": "F 80%"}, {"frequency_cm-1": 54, "symmetry": "B1 (∥ c)", "relative_intensity": 2, "raman_active": true, "kinetic_energy": "F 53%, Ge 29%"}, {"frequency_cm-1": 73, "symmetry": "B2 (∥ b)", "relative_intensity": 3, "raman_active": true, "kinetic_energy": "F 56%, O 17%, Ge 17%"}, {"frequency_cm-1": 79, "symmetry": "B3 (∥ a)", "relative_intensity": 2, "raman_active": true, "kinetic_energy": "Cl 58%, O 31%", "motion": "shifts ClO₂ groups"}, {"frequency_cm-1": 80, "symmetry": "A", "relative_intensity": null, "raman_active": true, "kinetic_energy": "F 51%, Ge 26%"}, {"frequency_cm-1": 81, "symmetry": "B3 (∥ a)", "relative_intensity": 18, "raman_active": true, "kinetic_energy": "F 41%, Cl 31%, Ge 16%"}, {"frequency_cm-1": 86, "symmetry": "A", "relative_intensity": null, "raman_active": true, "kinetic_energy": "Cl 36%, O 33%, F 28%", "motion": "shifts ClO₂ groups"}, {"frequency_cm-1": 87, "symmetry": "B2 (∥ b)", "relative_intensity": 3, "raman_active": true, "kinetic_energy": "F 61%, O 16%"}, {"frequency_cm-1": 88, "symmetry": "B1 (∥ c)", "relative_intensity": 20, "raman_active": true, "kinetic_energy": "Cl 39%, O 25%, F 25%"}, {"frequency_cm-1": 92, "symmetry": "B1 (∥ c)", "relative_intensity": 3, "raman_active": true, "kinetic_energy": "Cl 33%, F 27%, O 23%"}, {"frequency_cm-1": 93, "symmetry": "B3 (∥ a)", "relative_intensity": 1, "raman_active": true, "kinetic_energy": "Cl 33%, O 26%, Ge 23%"}, {"frequency_cm-1": 99, "symmetry": "A", "relative_intensity": null, "raman_active": true, "kinetic_energy": "F 32%, Cl 31%, O 29%", "motion": "shifts ClO₂ groups"}, {"frequency_cm-1": 104, "symmetry": "B1 (∥ c)", "relative_intensity": 43, "raman_active": true, "kinetic_energy": "Cl 46%, F 27%, O 23%", "motion": "shifts ClO₂ groups"}, {"frequency_cm-1": 104, "symmetry": "B3 (∥ a)", "relative_intensity": 7, "raman_active": true, "kinetic_energy": "Cl 32%, O 32%, F 31%"}, {"frequency_cm-1": 106, "symmetry": "A", "relative_intensity": null, "raman_active": true, "kinetic_energy": "F 57%, O 18%, Ge 16%"}, {"frequency_cm-1": 108, "symmetry": "B1 (∥ c)", "relative_intensity": 0, "raman_active": true, "kinetic_energy": "F 35%, O 30%, Cl 27%"}, {"frequency_cm-1": 115, "symmetry": "B2 (∥ b)", "relative_intensity": 1, "raman_active": true, "kinetic_energy": "F 44%, Cl 25%, O 24%"}, {"frequency_cm-1": 120, "symmetry": "B3 (∥ a)", "relative_intensity": 2, "raman_active": true, "kinetic_energy": "F 51%, O 32%"}, {"frequency_cm-1": 122, "symmetry": "B2 (∥ b)", "relative_intensity": 9, "raman_active": true, "kinetic_energy": "F 55%, Cl 21%, O 19%"}, {"frequency_cm-1": 127, "symmetry": "B1 (∥ c)", "relative_intensity": 0, "raman_active": true, "kinetic_energy": "O 78%", "motion": "turns ClO₂ groups"}, {"frequency_cm-1": 128, "symmetry": "B3 (∥ a)", "relative_intensity": 63, "raman_active": true, "kinetic_energy": "F 39%, O 32%, Cl 25%"}, {"frequency_cm-1": 135, "symmetry": "B3 (∥ a)", "relative_intensity": 29, "raman_active": true, "kinetic_energy": "O 54%, Cl 28%, F 16%"}, {"frequency_cm-1": 135, "symmetry": "A", "relative_intensity": null, "raman_active": true, "kinetic_energy": "F 66%, Ge 17%"}, {"frequency_cm-1": 137, "symmetry": "B2 (∥ b)", "relative_intensity": 1, "raman_active": true, "kinetic_energy": "F 44%, O 24%, Ge 17%"}, {"frequency_cm-1": 143, "symmetry": "B3 (∥ a)", "relative_intensity": 2, "raman_active": true, "kinetic_energy": "O 43%, F 35%"}, {"frequency_cm-1": 143, "symmetry": "B1 (∥ c)", "relative_intensity": 4, "raman_active": true, "kinetic_energy": "O 58%, F 34%", "motion": "turns ClO₂ groups"}, {"frequency_cm-1": 158, "symmetry": "B2 (∥ b)", "relative_intensity": 2, "raman_active": true, "kinetic_energy": "F 82%"}, {"frequency_cm-1": 160, "symmetry": "A", "relative_intensity": null, "raman_active": true, "kinetic_energy": "F 75%, Ge 18%"}, {"frequency_cm-1": 165, "symmetry": "B1 (∥ c)", "relative_intensity": 6, "raman_active": true, "kinetic_energy": "F 69%, O 16%"}, {"frequency_cm-1": 167, "symmetry": "B3 (∥ a)", "relative_intensity": 0, "raman_active": true, "kinetic_energy": "F 83%"}, {"frequency_cm-1": 167, "symmetry": "B1 (∥ c)", "relative_intensity": 3, "raman_active": true, "kinetic_energy": "F 71%, O 24%"}, {"frequency_cm-1": 172, "symmetry": "A", "relative_intensity": null, "raman_active": true, "kinetic_energy": "O 78%, F 17%", "motion": "turns ClO₂ groups"}, {"frequency_cm-1": 172, "symmetry": "B2 (∥ b)", "relative_intensity": 0, "raman_active": true, "kinetic_energy": "O 65%, F 20%", "motion": "turns ClO₂ groups"}, {"frequency_cm-1": 176, "symmetry": "B3 (∥ a)", "relative_intensity": 0, "raman_active": true, "kinetic_energy": "F 48%, O 47%"}, {"frequency_cm-1": 183, "symmetry": "A", "relative_intensity": null, "raman_active": true, "kinetic_energy": "F 56%, O 29%"}, {"frequency_cm-1": 187, "symmetry": "A", "relative_intensity": null, "raman_active": true, "kinetic_energy": "F 71%, O 17%"}, {"frequency_cm-1": 187, "symmetry": "B2 (∥ b)", "relative_intensity": 0, "raman_active": true, "kinetic_energy": "O 61%, F 31%", "motion": "turns ClO₂ groups"}, {"frequency_cm-1": 194, "symmetry": "B1 (∥ c)", "relative_intensity": 7, "raman_active": true, "kinetic_energy": "O 52%, F 38%"}, {"frequency_cm-1": 203, "symmetry": "B2 (∥ b)", "relative_intensity": 0, "raman_active": true, "kinetic_energy": "F 69%, O 28%"}, {"frequency_cm-1": 204, "symmetry": "B1 (∥ c)", "relative_intensity": 49, "raman_active": true, "kinetic_energy": "O 61%, F 19%", "motion": "turns ClO₂ groups"}, {"frequency_cm-1": 208, "symmetry": "A", "relative_intensity": null, "raman_active": true, "kinetic_energy": "F 48%, O 44%"}, {"frequency_cm-1": 209, "symmetry": "B3 (∥ a)", "relative_intensity": 17, "raman_active": true, "kinetic_energy": "F 47%, O 41%"}, {"frequency_cm-1": 218, "symmetry": "B3 (∥ a)", "relative_intensity": 7, "raman_active": true, "kinetic_energy": "O 46%, F 34%"}, {"frequency_cm-1": 227, "symmetry": "A", "relative_intensity": null, "raman_active": true, "kinetic_energy": "F 84%"}, {"frequency_cm-1": 232, "symmetry": "B1 (∥ c)", "relative_intensity": 2, "raman_active": true, "kinetic_energy": "F 74%, O 19%"}, {"frequency_cm-1": 235, "symmetry": "B2 (∥ b)", "relative_intensity": 14, "raman_active": true, "kinetic_energy": "F 91%"}, {"frequency_cm-1": 246, "symmetry": "B3 (∥ a)", "relative_intensity": 26, "raman_active": true, "kinetic_energy": "F 63%, O 28%"}, {"frequency_cm-1": 248, "symmetry": "B1 (∥ c)", "relative_intensity": 31, "raman_active": true, "kinetic_energy": "F 57%, Ge 27%"}, {"frequency_cm-1": 253, "symmetry": "B2 (∥ b)", "relative_intensity": 10, "raman_active": true, "kinetic_energy": "F 67%, O 17%, Ge 15%"}, {"frequency_cm-1": 262, "symmetry": "B3 (∥ a)", "relative_intensity": 0, "raman_active": true, "kinetic_energy": "F 84%"}, {"frequency_cm-1": 269, "symmetry": "B2 (∥ b)", "relative_intensity": 84, "raman_active": true, "kinetic_energy": "F 67%, Ge 32%"}, {"frequency_cm-1": 276, "symmetry": "B1 (∥ c)", "relative_intensity": 2, "raman_active": true, "kinetic_energy": "F 91%"}, {"frequency_cm-1": 280, "symmetry": "B1 (∥ c)", "relative_intensity": 0, "raman_active": true, "kinetic_energy": "F 70%, Ge 22%"}, {"frequency_cm-1": 293, "symmetry": "A", "relative_intensity": null, "raman_active": true, "kinetic_energy": "F 93%"}, {"frequency_cm-1": 299, "symmetry": "B2 (∥ b)", "relative_intensity": 0, "raman_active": true, "kinetic_energy": "F 95%"}, {"frequency_cm-1": 302, "symmetry": "B3 (∥ a)", "relative_intensity": 0, "raman_active": true, "kinetic_energy": "F 47%, Ge 25%, Cl 17%"}, {"frequency_cm-1": 306, "symmetry": "B1 (∥ c)", "relative_intensity": 20, "raman_active": true, "kinetic_energy": "F 61%, Ge 22%"}, {"frequency_cm-1": 319, "symmetry": "A", "relative_intensity": null, "raman_active": true, "kinetic_energy": "F 85%"}, {"frequency_cm-1": 323, "symmetry": "B3 (∥ a)", "relative_intensity": 0, "raman_active": true, "kinetic_energy": "F 90%"}, {"frequency_cm-1": 330, "symmetry": "B1 (∥ c)", "relative_intensity": 3, "raman_active": true, "kinetic_energy": "F 94%"}, {"frequency_cm-1": 331, "symmetry": "A", "relative_intensity": null, "raman_active": true, "kinetic_energy": "F 86%"}, {"frequency_cm-1": 338, "symmetry": "B3 (∥ a)", "relative_intensity": 27, "raman_active": true, "kinetic_energy": "F 80%, Ge 16%"}, {"frequency_cm-1": 339, "symmetry": "A", "relative_intensity": null, "raman_active": true, "kinetic_energy": "F 66%, Ge 34%"}, {"frequency_cm-1": 340, "symmetry": "B2 (∥ b)", "relative_intensity": 9, "raman_active": true, "kinetic_energy": "F 88%"}, {"frequency_cm-1": 342, "symmetry": "B1 (∥ c)", "relative_intensity": 2, "raman_active": true, "kinetic_energy": "F 81%"}, {"frequency_cm-1": 349, "symmetry": "B2 (∥ b)", "relative_intensity": 2, "raman_active": true, "kinetic_energy": "F 93%"}, {"frequency_cm-1": 351, "symmetry": "B3 (∥ a)", "relative_intensity": 5, "raman_active": true, "kinetic_energy": "F 72%, Ge 21%"}, {"frequency_cm-1": 370, "symmetry": "A", "relative_intensity": null, "raman_active": true, "kinetic_energy": "F 81%, Ge 19%"}, {"frequency_cm-1": 372, "symmetry": "B2 (∥ b)", "relative_intensity": 25, "raman_active": true, "kinetic_energy": "F 69%, Ge 31%"}, {"frequency_cm-1": 397, "symmetry": "B3 (∥ a)", "relative_intensity": 13, "raman_active": true, "kinetic_energy": "F 87%"}, {"frequency_cm-1": 402, "symmetry": "A", "relative_intensity": null, "raman_active": true, "kinetic_energy": "F 79%, Ge 21%"}, {"frequency_cm-1": 441, "symmetry": "B1 (∥ c)", "relative_intensity": 0, "raman_active": true, "kinetic_energy": "F 96%", "motion": "stretches Ge–F"}, {"frequency_cm-1": 493, "symmetry": "B2 (∥ b)", "relative_intensity": 8, "raman_active": true, "kinetic_energy": "F 88%", "motion": "stretches Ge–F"}, {"frequency_cm-1": 500, "symmetry": "B3 (∥ a)", "relative_intensity": 1, "raman_active": true, "kinetic_energy": "F 96%", "motion": "stretches Ge–F"}, {"frequency_cm-1": 515, "symmetry": "A", "relative_intensity": null, "raman_active": true, "kinetic_energy": "O 50%, F 26%, Cl 19%", "motion": "bends ClO₂ groups"}, {"frequency_cm-1": 520, "symmetry": "B1 (∥ c)", "relative_intensity": 75, "raman_active": true, "kinetic_energy": "F 90%", "motion": "stretches Ge–F"}, {"frequency_cm-1": 522, "symmetry": "B2 (∥ b)", "relative_intensity": 27, "raman_active": true, "kinetic_energy": "O 68%, Cl 24%", "motion": "bends ClO₂ groups"}, {"frequency_cm-1": 523, "symmetry": "A", "relative_intensity": null, "raman_active": true, "kinetic_energy": "O 69%, Cl 24%", "motion": "bends ClO₂ groups"}, {"frequency_cm-1": 529, "symmetry": "B2 (∥ b)", "relative_intensity": 1, "raman_active": true, "kinetic_energy": "O 64%, Cl 23%", "motion": "bends ClO₂ groups"}, {"frequency_cm-1": 532, "symmetry": "B3 (∥ a)", "relative_intensity": 84, "raman_active": true, "kinetic_energy": "F 87%", "motion": "stretches Ge–F"}, {"frequency_cm-1": 539, "symmetry": "A", "relative_intensity": null, "raman_active": true, "kinetic_energy": "F 57%, O 20%, Ge 16%", "motion": "stretches Ge–F"}, {"frequency_cm-1": 541, "symmetry": "B1 (∥ c)", "relative_intensity": 88, "raman_active": true, "kinetic_energy": "F 94%", "motion": "stretches Ge–F"}, {"frequency_cm-1": 551, "symmetry": "B2 (∥ b)", "relative_intensity": 31, "raman_active": true, "kinetic_energy": "F 80%, Ge 17%", "motion": "stretches Ge–F"}, {"frequency_cm-1": 560, "symmetry": "B3 (∥ a)", "relative_intensity": 7, "raman_active": true, "kinetic_energy": "F 79%, Ge 20%", "motion": "stretches Ge–F"}, {"frequency_cm-1": 563, "symmetry": "A", "relative_intensity": null, "raman_active": true, "kinetic_energy": "F 71%, Ge 19%", "motion": "stretches Ge–F"}, {"frequency_cm-1": 565, "symmetry": "B1 (∥ c)", "relative_intensity": 5, "raman_active": true, "kinetic_energy": "F 83%, Ge 15%", "motion": "stretches Ge–F"}, {"frequency_cm-1": 578, "symmetry": "B2 (∥ b)", "relative_intensity": 61, "raman_active": true, "kinetic_energy": "F 75%, Ge 20%", "motion": "stretches Ge–F"}, {"frequency_cm-1": 650, "symmetry": "A", "relative_intensity": null, "raman_active": true, "kinetic_energy": "F 95%", "motion": "stretches Ge–F"}, {"frequency_cm-1": 652, "symmetry": "B2 (∥ b)", "relative_intensity": 2, "raman_active": true, "kinetic_energy": "F 98%", "motion": "stretches Ge–F"}, {"frequency_cm-1": 658, "symmetry": "B3 (∥ a)", "relative_intensity": 0, "raman_active": true, "kinetic_energy": "F 98%", "motion": "stretches Ge–F"}, {"frequency_cm-1": 668, "symmetry": "B1 (∥ c)", "relative_intensity": 2, "raman_active": true, "kinetic_energy": "F 99%", "motion": "stretches Ge–F"}, {"frequency_cm-1": 711, "symmetry": "B1 (∥ c)", "relative_intensity": 23, "raman_active": true, "kinetic_energy": "F 70%, Ge 30%", "motion": "stretches Ge–F"}, {"frequency_cm-1": 714, "symmetry": "B3 (∥ a)", "relative_intensity": 100, "raman_active": true, "kinetic_energy": "F 69%, Ge 31%", "motion": "stretches Ge–F"}, {"frequency_cm-1": 715, "symmetry": "A", "relative_intensity": null, "raman_active": true, "kinetic_energy": "F 69%, Ge 31%", "motion": "stretches Ge–F"}, {"frequency_cm-1": 716, "symmetry": "B2 (∥ b)", "relative_intensity": 23, "raman_active": true, "kinetic_energy": "F 69%, Ge 30%", "motion": "stretches Ge–F"}, {"frequency_cm-1": 1123, "symmetry": "B2 (∥ b)", "relative_intensity": 9, "raman_active": true, "kinetic_energy": "O 80%, Cl 20%", "motion": "stretches Cl–O symmetrically"}, {"frequency_cm-1": 1123, "symmetry": "A", "relative_intensity": null, "raman_active": true, "kinetic_energy": "O 80%, Cl 20%", "motion": "stretches Cl–O symmetrically"}, {"frequency_cm-1": 1130, "symmetry": "B2 (∥ b)", "relative_intensity": 9, "raman_active": true, "kinetic_energy": "O 79%, Cl 21%", "motion": "stretches Cl–O symmetrically"}, {"frequency_cm-1": 1131, "symmetry": "A", "relative_intensity": null, "raman_active": true, "kinetic_energy": "O 79%, Cl 21%", "motion": "stretches Cl–O symmetrically"}, {"frequency_cm-1": 1352, "symmetry": "B1 (∥ c)", "relative_intensity": 68, "raman_active": true, "kinetic_energy": "O 59%, Cl 41%", "motion": "stretches Cl–O antisymmetrically"}, {"frequency_cm-1": 1352, "symmetry": "B3 (∥ a)", "relative_intensity": 2, "raman_active": true, "kinetic_energy": "O 59%, Cl 41%", "motion": "stretches Cl–O antisymmetrically"}, {"frequency_cm-1": 1361, "symmetry": "B1 (∥ c)", "relative_intensity": 17, "raman_active": true, "kinetic_energy": "O 59%, Cl 41%", "motion": "stretches Cl–O antisymmetrically"}, {"frequency_cm-1": 1367, "symmetry": "B3 (∥ a)", "relative_intensity": 25, "raman_active": true, "kinetic_energy": "O 59%, Cl 41%", "motion": "stretches Cl–O antisymmetrically"}]}, "structure": {"cell": {"a": 7.408, "b": 14.515, "c": 8.811}, "sites": [["Ge", "8c", 0.1153, 0.1155, 0.433], ["Cl", "4b", 0, 0.3879, 0.25], ["Cl", "4b", 0, 0.725, 0.25], ["O", "8c", 0.0693, 0.3244, 0.6249], ["O", "8c", 0.0928, 0.4369, 0.3643], ["F", "4a", 0.9755, 0, 0], ["F", "4b", 0, 0.0805, 0.25], ["F", "8c", 0.087, 0.1622, 0.0026], ["F", "8c", 0.1844, 0.2213, 0.3472], ["F", "8c", 0.1952, 0.4429, 0.8667], ["F", "8c", 0.2211, 0.1394, 0.6131]], "relaxed_in": "r²SCAN+rVV10", "starting_structure": "a calculated one from the Materials Project"}, "ground_state": {"method": "r²SCAN+rVV10", "program": "dft", "energy_above_hull_meV_per_atom": 0, "magnetic_order": "none"}, "notes_on_the_results": {"notes": ["The second strongest line, at 541 cm⁻¹, is 88% as strong as the strongest, so a small error could make them change places.", "The Born charges, as means over directions and each element's atoms, are 3.84 for Ge, 2.28 for Cl, −0.41 for O and −1.06 for F. A line's dipole needn't follow from the mean Born charges, since their principal values run from 1.59 to 2.92 for Cl, from −0.77 to −0.17 for O and from −2.36 to −0.56 for F.", "The lowest vibration at Γ, at 16i cm⁻¹, is too near zero to tell whether the crystal would distort."]}, "run_times": {"this_property": ["r²SCAN+rVV10 finite-difference Γ-point phonons with their ground state (36 atoms, 36 k-points): 12 min on 16 vCPUs (Intel Xeon).", "r²SCAN DFPT permittivity and Born charges with their ground state (36 atoms, 36 k-points, further k-points of its own for the field's response): 82 s on 16 vCPUs (Intel Xeon).", "Together these used 3.5 vCPU-hours."]}}